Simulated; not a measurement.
{"formula": "EuS", "space_group": "Fm-3m", "property": "the optical frequencies, with the atoms that move in each", "method": {"name": "lattice dynamics at Γ, starting from the crystal as relaxed in vdW-DF-cx", "program": "VASP 6.6.1", "run_in": "vdW-DF-cx", "as_run": ["VASP calculated the vibrations at Γ from displacements in vdW-DF-cx, for the relaxed crystal, in its magnetic order."], "in_general": "The harmonic frequencies at the zone centre of the primitive cell are calculated in the ground state's own method and magnetic order, for a metal or an insulator. They leave out the longitudinal shift, anharmonicity and the rest of the zone, so they can't show that a crystal is stable. Against 15 or more crystals' measurements, r²SCAN's and HSE06's highest frequency was typically 2 or 3% off, more if soft. Our DFT code gives the force constants, or VASP the forces on displaced atoms, from which our own scripts take them. The scripts impose the crystal's symmetry and the acoustic sum rule, and find the modes.", "caveats": ["The ground state's runs didn't search the filling of the open d or f shell, so a state of lower energy, perhaps with a gap, may have been missed."]}, "notes": ["VASP calculated the vibrations at Γ from displacements in vdW-DF-cx, for the relaxed crystal, in its magnetic order."], "structure": {"cell": {"a": 5.753}, "sites": [["Eu", "4a", 0, 0, 0], ["S", "4b", 0.5, 0.5, 0.5]], "relaxed_in": "vdW-DF-cx", "starting_structure": "a measured one from the Crystallography Open Database"}, "values": {"lowest_optical_vibration_at_Γ_in_cm⁻¹": 221, "highest_vibration_at_Γ_without_the_longitudinal_shift_in_cm⁻¹": 221}, "notes_on_the_results": {"notes": ["Optical vibrations at Γ in cm⁻¹: 221 (×3). Its kinetic energy is 83% S and 17% Eu.", "Each element's frequency in cm⁻¹, if one of its atoms moved in every primitive cell, all in step, with the other atoms held, as a root mean square over sites and directions: Eu 92 and S 201. The root mean square of all the frequencies at Γ, with the three acoustic ones as zero, is 156 cm⁻¹."]}, "run_times": {"this_calculation": ["VASP, vdW-DF-cx forces in one displaced cell for Γ phonons, 2 runs (2 atoms, 16×16×16 k-mesh, spin-polarised): 2.7 to 2.8 min each on 16 vCPUs (AMD EPYC)."]}}